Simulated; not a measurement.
{"formula": "Cu2CdSnSeS3", "space_group": "Cm", "property": "spin–orbit splittings at the band edges", "method": {"name": "r²SCAN with spin–orbit coupling", "program": "dft", "known_error": "In our tests on 11 semiconductors with no atom heavier than tellurium, r²SCAN's split-off energies were typically 5% under the measured ones (in Carrier and Wei, arXiv:cond-mat/0403409), while its gaps are usually too narrow, and its spin splittings have had only one test against measurement (Sakano et al., arXiv:1205.3005)."}, "notes": ["The bands, and so the gap, were made self-consistent with spin–orbit coupling, with no atom moved.", "Coordinates of k are in the reciprocal axes of the conventional cell.", "The remaining notes are on the crystal's structure and ground state.", "The ground state's two gaps alone don't show whether spin–orbit coupling has inverted the bands.", "r²SCAN puts Cu's and Ag's filled d levels too high, so such a compound's gap is typically 0.6 to 1.1 eV too narrow, and can close."], "caution": "Some of these results are doubtful; see the notes after them.", "values": {"r²SCAN_gap_without_the_coupling_eV": 0.23, "r²SCAN_gap_with_the_coupling_eV": 0.22, "valence_top_at": "near k = (0, 0.02, 0)", "conduction_bottom_at": "near k = (0.01, 0, 0)", "valence_spin_splitting_meV": 5, "conduction_spin_splitting_meV": 5, "conduction_spin_splitting_coefficient_α_eV_Å": 0.55}, "structure": {"cell": {"a": 7.982, "b": 7.986, "c": 6.79, "beta": 125.64}, "sites": [["Cu", "4b", 0, 0.2354, 0], ["Cd", "2a", 0.4932, 0, 0.4781], ["Sn", "2a", 0.9871, 0, 0.4844], ["Se", "2a", 0.3793, 0, 0.773], ["S", "2a", 0.886, 0, 0.7622], ["S", "4b", 0.3524, 0.2596, 0.208]], "relaxed_in": "r²SCAN", "starting_structure": "a calculated one from the Open Quantum Materials Database"}, "ground_state": {"method": "r²SCAN", "program": "dft", "energy_above_hull_meV_per_atom": 17, "magnetic_order": "none"}, "notes_on_the_results": {"notes": ["r²SCAN's gap with the coupling, 0.22 eV, is well under HSE06's with spin–orbit coupling, 0.96, which can make the spin splittings many times too large.", "Without the coupling, the valence edge at Γ has three levels within 18 meV. With it, the second pair of levels there lies 6.1 meV lower than the first, and the third 37 meV lower. The closest fit to one threefold level has a split-off energy of 31 meV. That doesn't count as a value, since unrelated levels can fit so small an energy by chance.", "Without the coupling, the conduction edge isn't a threefold level that lies clear of the other bands, so it gets no split-off energy.", "Spins at the valence edge: the band's two branches lie 4.5 meV apart. The edge lies 0.016 Å⁻¹ from Γ, where time reversal makes them meet, and 4.4 meV higher than the band there. At Γ another level lies only 6.1 meV away, so no one Rashba coefficient describes it. In the directions that were tried, a step of 0.004 Å⁻¹ parts the two levels nearest the gap as an α of up to 0.45 eV Å would, which doesn't count.", "Spins at the conduction edge: the band's two branches lie 4.8 meV apart. The edge lies 0.004 Å⁻¹ from Γ, where time reversal makes them meet, and 1.2 meV lower than the band there. Near Γ they part by 2αk, with a linear coefficient α of 0.55 eV Å along [1 0 −1], 0.22 along [0 1 0], and next to nothing at right angles to both. The spins mix Rashba's pattern with Dresselhaus's. Their component along any one axis makes up at most 86% of their squared length, with each direction of k weighted by its splitting squared."]}, "run_times": {"this_property": ["r²SCAN+SOC single point with band energies (8 atoms, 80 k-points, with a search for the band edges): 89 s on 16 vCPUs (AMD EPYC)."]}}